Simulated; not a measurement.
{"formula": "SrSnOTe", "space_group": "Pnma", "property": "orbital make-up of the electronic states", "method": {"name": "r²SCAN+rVV10, with Löwdin's projections of the states", "program": "our DFT code", "known_error": "In our tests on 61 crystals, our DFT code and VASP agreed within 0.05 eV on a centre and 1 point on a share nine times in ten, but another choice of orbitals often changes a share by 10 to 60% of itself, and typically moves a centre by 0.1 eV, or by 0.3 for an early metal's d and 0.7 for a metal's p."}, "notes": ["Our DFT code projects the states on free atoms' orbitals, made orthogonal by Löwdin's method, and our own script averages over energy, so counts and shares are approximate.", "A shell's centre is the mean energy of the middle 80% of its filled states, over all its element's atoms, and its marks are the means around their 10% and 90% points. Its count includes its share of the bonds, so a formally empty shell has one too.", "What a shell has below the lowest energy that is counted, as in the 2s bands of N, O and F, is left out, so its count can be short.", "Energies are from the valence-band top, and states are counted down to −12 eV, or −17 for Sn 5s and Te 5s. A shell may have gaps between its marks, so its centre is a mean and needn't be a level. Weight in a distant band can pull a mark far out, and the centre too.", "The shares of the highest filled and the lowest empty state are means over any states that are degenerate with them. Those within 0.3 eV can differ, since a flatter band nearby can outweigh that state.", "The rest of the states lies in shells that aren't named, such as most elements' outer s, or in no orbital, as between the atoms. Most metals' empty p shells aren't projected on, so their neighbours' counts and shares take in part of that weight.", "The empty d shell of Sr is projected on for the shares, and not for the counts.", "The d shell of Sr is wide enough to take in part of the neighbours' states, so its weight in the filled states can be too high.", "These states are calculated without spin–orbit coupling, which would split Sn 5p and Te 5p.", "The remaining notes are on the crystal's structure and ground state.", "The gap in r²SCAN+rVV10 is typically 20 to 30% too narrow, by our tests."], "caution": "The crystal's structure or ground state is in some doubt; see the notes after the results.", "structure": {"cell": {"a": 8.511, "b": 4.299, "c": 11.291}, "sites": [["Sr", "4c", 0.1631, 0.25, 0.0574], ["Sn", "4c", 0.0646, 0.25, 0.7301], ["O", "4c", 0.4727, 0.25, 0.6046], ["Te", "4c", 0.1603, 0.25, 0.3573]], "relaxed_in": "r²SCAN+rVV10", "starting_structure": "a calculated one from the Open Quantum Materials Database"}, "values": {"filled_shells": {"Sn 5s": {"electrons_per_atom": 1.7, "centre_eV": -6.04, "lower_mark_eV": -8.6, "upper_mark_eV": -1.2}, "Sn 5p": {"electrons_per_atom": 1.8, "centre_eV": -3.62, "lower_mark_eV": -8.4, "upper_mark_eV": -1.4}, "O 2p": {"electrons_per_atom": 5.2, "centre_eV": -3.62, "lower_mark_eV": -5.5, "upper_mark_eV": -2.3}, "Te 5s": {"electrons_per_atom": 1.8, "centre_eV": -11.26, "lower_mark_eV": -11.7, "upper_mark_eV": -8.4}, "Te 5p": {"electrons_per_atom": 4.7, "centre_eV": -2.55, "lower_mark_eV": -5.1, "upper_mark_eV": -1.1}}, "shares_within_0.3_eV_of_the_valence_band_top_percent": {"Te 5p": 57, "Sn 5s": 22, "Sn 5p": 11, "O 2p": 5, "Sr 4d": 3, "the rest": 2}, "shares_within_0.3_eV_of_the_conduction_band_bottom_percent": {"Sn 5p": 54, "Sr 4d": 13, "Te 5p": 9, "Te 5s": 8, "O 2p": 6, "Sn 5s": 1, "the rest": 9}, "shares_of_the_highest_filled_state_percent": {"Te 5p": 57, "Sn 5s": 26, "Sn 5p": 7, "O 2p": 5, "Sr 4d": 3, "the rest": 3}, "shares_of_the_lowest_empty_state_percent": {"Sn 5p": 63, "Sr 4d": 15, "O 2p": 5, "Te 5p": 5, "Te 5s": 5, "Sn 5s": 1, "the rest": 5}}, "ground_state": {"method": "r²SCAN+rVV10", "program": "our DFT code", "energy_above_hull_meV_per_atom": 57, "magnetic_order": "none"}, "notes_on_the_results": {"notes": ["The remaining notes are on the crystal's structure and ground state.", "The crystal's relaxation moved far from the starting structure."]}, "run_times": {"this_property": ["Our DFT code, r²SCAN+rVV10 single point with density of states, 2 runs (16 atoms, 54 k-points, 455-point k-mesh for the density of states): 33 to 34 s each on 16 vCPUs (AMD EPYC).", "Of these, the runs added for the analysis of the shells (methods run: r²SCAN+rVV10) used 8.8 vCPU-minutes.", "Of these, the runs added for the analysis of the band edges (methods run: r²SCAN+rVV10) used 9.1 vCPU-minutes.", "A calculation may also rest on runs that weren't added for it."]}}